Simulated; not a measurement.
{"material": "P6₃/mmc Co(10-11) on P6₃/mmc MnAs(10-10)", "family": "joints between two conductors", "design": {"substrate": "MnAs", "film": "Co", "fit": 1}, "method": "One abrupt interface between two stoichiometric slabs in vacuum, at 0 K, with the film strained to the substrate. Indices are on the axes of each space group's standard setting. Each crystal was relaxed beforehand in r²SCAN+rVV10 in VASP. The learned potential PET-MAD ranked its faces and endings, and with D3 chose the arrangement, and but for magnetic metals and some other magnets set the film's thinning and inner displacements and each slab's far face, which DFT holds as they are. r²SCAN+rVV10 in our DFT code (PAW, 480 eV, dipole correction) relaxed up to 6 Å on each side of the interface, and the same atoms of each slab alone, for up to three pairs of endings. The values are those of the pair with the highest work of separation less the cost of its two cuts, which is the potential's less what the bare slabs gain in DFT.", "check_against_measurements": {"summary": "The works were compared with published values for 30 pairs. The 6 pairs of solid elements, whose values rest on estimated surface energies, were 0.27 J/m² off (root mean square), but the 24 of a metal on a carbide, nitride or boride, mostly measured as liquid drops and then raised by 28% (the median by which the solid metals' calculated surface energies exceed their liquids' measured surface tensions), were 1.3 J/m² too high on average, and their differences hardly beat predicting none (1.15 against 1.26 J/m²). The work functions of 41 faces, nearly all of elements, were 0.31 eV off, and 0.11 eV too low on average. Works between other compounds, and the distance, are unchecked. About a fifth of the library was added after this comparison: most of its magnets, ordered alloys and semimetals, every crystal of over 24 atoms, and those with Pr, Nd or a noble gas.", "properties": {"work of separation": {"bar": "missed, with an error in a change of 1.18 J/m², against a bar of 0.45 and 1.44 for predicting no change", "least_change_taken_as_resolved": "1.45 J/m²"}, "contact potential": {"bar": "missed, with an error in a change of 0.41 eV, against a bar of 0.30 and 0.82 for predicting no change", "least_change_taken_as_resolved": "0.45 eV"}}}, "warnings": ["r²SCAN often makes a magnetic metal's moments too large, as it may MnAs's.", "Only one relative direction of the two magnets' spins was tried, with their net moments parallel.", "Nothing tests how far the two crystals would react in time, or whether this interface could be grown. Other faces, endings or oxygen contents can give very different values."], "substrate": {"formula": "MnAs", "space_group": "P6_3/mmc", "lattice_lengths_A": [3.736, 3.736, 5.686], "face": "(10-10)", "cells_in_the_ending": 1, "outer_planes_before_relaxing": "As, Mn₂ at 1.1 Å, As at 2.2 Å", "on_the_relaxed_bare_face": "each element's outermost atom lies at a depth of 0.0 Å for As and 1.1 Å for Mn", "bare_work_function_eV": 4.89}, "film": {"formula": "Co", "space_group": "P6_3/mmc", "lattice_lengths_A": [2.466, 2.466, 4.003], "face": "(10-11)", "cells_in_the_ending": 1, "outer_planes_before_relaxing": "Co, Co at 0.3 Å, Co at 1.9 Å, Co at 2.2 Å", "note": "The lattice lengths are the unstrained crystal's, and the bare levels the strained film's.", "bare_work_function_eV": 5.04}, "fit": "4 cells of Co(10-11) on 2 of MnAs(10-10), with [01-1-1] along [0001], in 42.5 Å² and 88 atoms; the film is strained by −0.1% and −5.0% in the plane and +2.8% along its normal", "values": {"work_of_separation_J_per_m2": 3.03, "shortest_distance_across_A": 2.33, "contact_potential_eV": 0.15}, "standard_errors": {}, "definitions": {"work_of_separation_J_per_m2": "The energy to part the interface into two relaxed slabs, with the film still strained.", "shortest_distance_across_A": "The shortest distance between an atom of the substrate and one of the film.", "contact_potential_eV": "The film's work function less the substrate's, on the bare faces that join."}, "search": ["the learned potential PET-MAD, with D3's dispersion, relaxed 32 placings, and has a work of separation of 3.49 J/m² for this one", "MnAs ends, before relaxing and in one cell of its face, in As, Mn₂ at 1.1 Å, As at 2.2 Å", "Co ends, before relaxing and in one cell of its face, in Co, Co at 0.3 Å, Co at 1.9 Å, Co at 2.2 Å", "the potential has no spin, and was given V in place of Mn and Ni in place of Co", "in the search, magnetic MnAs kept its bulk's structure throughout", "in the search, ferromagnetic Co kept its bulk's structure throughout"], "other_endings": [], "bonding": "shortest distance across 2.33 Å (Co–As, the film's atom first); contacts within 1.17 times their covalent radii and 0.7 Å of both atoms' shortest: Co–As 18.8 per nm² at 2.33–2.57 Å, Co–Mn 25.9 per nm² at 2.58–3.02 Å", "magnetism": ["bulk MnAs is ferromagnetic, with 3.8 µB on Mn and 3.6 µB for each formula unit, which came lowest from 6 collinear starts in VASP's r²SCAN before it was relaxed, by 61 meV for each magnetic atom; longer and non-collinear orders weren't tried, and the real crystal's may differ", "in our DFT code's spheres, which differ from VASP's, its magnetic atoms nearest the interface have 3.5 to 3.6 µB on Mn, against 3.8 µB on Mn at the bare face; inside the slab they have 3.7 µB on Mn", "with spins started as in the bulk, the joined cell has 158.7 µB, and its parts 158.8"], "moments_of_the_structures_atoms_bohr_magnetons": [-0.25, 3.86, 3.86, -0.16, -0.19, 3.67, 3.67, -0.17, -0.17, 3.66, 3.67, -0.18, -0.18, 3.52, 3.52, -0.05, -0.25, 3.86, 3.86, -0.16, -0.19, 3.67, 3.67, -0.17, -0.17, 3.66, 3.65, -0.18, -0.18, 3.56, 3.55, -0.06, 2.05, 1.99, 1.89, 1.89, 1.88, 1.87, 1.88, 1.86, 1.92, 1.89, 1.96, 2.0, 1.88, 1.86, 2.05, 2.0, 1.89, 1.89, 1.88, 1.88, 1.89, 1.85, 1.92, 1.92, 1.99, 2.0, 1.83, 1.93, 2.05, 1.99, 1.89, 1.9, 1.88, 1.87, 1.88, 1.88, 1.92, 1.89, 1.99, 2.01, 2.05, 1.87, 2.05, 1.99, 1.89, 1.9, 1.87, 1.88, 1.88, 1.85, 1.93, 1.93, 1.97, 2.01, 1.85, 2.05], "structure": {"cell_A": [[0.0, 5.686, 0.0], [-7.472, 0.0, 0.0], [0.0, 0.0, 38.4]], "symbols": "As Mn Mn As As Mn Mn As As Mn Mn As As Mn Mn As As Mn Mn As As Mn Mn As As Mn Mn As As Mn Mn As Co Co Co Co Co Co Co Co Co Co Co Co Co Co Co Co Co Co Co Co Co Co Co Co Co Co Co Co Co Co Co Co Co Co Co Co Co Co Co Co Co Co Co Co Co Co Co Co Co Co Co Co Co Co Co Co", "substrate_atoms": 32, "positions_from_the_learned_potential_A": [[-3.74, 1.42, 6.54], [-1.87, 0.0, 7.62], [-1.87, 2.84, 7.62], [-0.0, 4.26, 8.7], [-1.87, 1.42, 9.77], [-3.74, 0.0, 10.85], [-3.74, 2.84, 10.85], [-1.87, 4.26, 11.93], [-3.74, 1.42, 13.01], [-1.87, 0.0, 14.09], [-1.87, 2.84, 14.09], [-0.0, 4.26, 15.17], [-1.87, 1.42, 16.24], [-3.74, 0.0, 17.32], [-3.74, 2.84, 17.32], [-1.87, 4.26, 18.4], [-7.47, 1.42, 6.54], [-5.6, 0.0, 7.62], [-5.6, 2.84, 7.62], [-3.74, 4.26, 8.7], [-5.6, 1.42, 9.77], [-7.47, 0.0, 10.85], [-7.47, 2.84, 10.85], [-5.6, 4.26, 11.93], [-7.47, 1.42, 13.01], [-5.6, 0.0, 14.09], [-5.6, 2.84, 14.09], [-3.74, 4.26, 15.17], [-5.6, 1.42, 16.24], [0.0, 0.0, 17.32], [0.0, 2.84, 17.32], [-5.6, 4.26, 18.4], [-6.1, 0.53, 31.86], [-3.87, 5.28, 31.54], [-3.92, 3.45, 29.92], [-5.42, 5.36, 29.6], [-3.6, 4.95, 27.99], [-5.11, 1.17, 27.66], [-5.16, 5.02, 26.05], [-6.66, 1.25, 25.73], [-4.85, 0.84, 24.11], [-4.48, 4.17, 23.79], [-6.4, 0.91, 22.18], [-4.17, 5.66, 21.85], [-4.22, 3.83, 20.24], [-5.72, 0.05, 19.92], [-0.49, 4.79, 31.86], [-5.73, 3.86, 31.54], [-5.78, 2.03, 29.92], [-7.29, 3.93, 29.6], [-5.47, 3.52, 27.99], [-6.98, 5.43, 27.66], [-7.03, 3.6, 26.05], [-1.06, 5.51, 25.73], [-6.71, 5.1, 24.11], [-6.35, 2.74, 23.79], [-0.8, 5.18, 22.18], [-6.04, 4.24, 21.85], [-6.09, 2.41, 20.24], [-0.12, 4.32, 19.92], [-2.36, 3.37, 31.86], [-0.13, 2.44, 31.54], [-0.18, 0.61, 29.92], [-1.68, 2.51, 29.6], [-7.34, 2.1, 27.99], [-1.37, 4.01, 27.66], [-1.42, 2.18, 26.05], [-2.93, 4.09, 25.73], [-1.11, 3.68, 24.11], [-0.75, 1.32, 23.79], [-2.66, 3.76, 22.18], [-0.43, 2.82, 21.85], [-0.48, 0.99, 20.24], [-1.99, 2.9, 19.92], [-4.23, 1.95, 31.86], [-2.0, 1.01, 31.54], [-2.05, 4.87, 29.92], [-3.55, 1.09, 29.6], [-1.74, 0.68, 27.99], [-3.24, 2.59, 27.66], [-3.29, 0.76, 26.05], [-4.79, 2.67, 25.73], [-2.98, 2.26, 24.11], [-2.61, 5.59, 23.79], [-4.53, 2.33, 22.18], [-2.3, 1.4, 21.85], [-2.35, 5.25, 20.24], [-3.86, 1.48, 19.92]], "relaxed_positions_A": [[-3.74, 1.42, 6.54], [-1.87, 0.0, 7.62], [-1.87, 2.84, 7.62], [0.0, 4.26, 8.7], [-1.87, 1.42, 9.77], [-3.74, 0.0, 10.85], [-3.74, 2.84, 10.85], [-1.87, 4.26, 11.93], [-3.74, 1.42, 13.01], [-1.86, -0.01, 14.08], [-1.87, 2.85, 14.09], [0.01, 4.26, 15.18], [-1.86, 1.41, 16.22], [-3.76, 0.09, 17.36], [-3.71, 2.74, 17.36], [-1.88, 4.29, 17.99], [-7.47, 1.42, 6.54], [-5.6, 0.0, 7.62], [-5.6, 2.84, 7.62], [-3.74, 4.26, 8.7], [-5.6, 1.42, 9.77], [-7.47, 0.0, 10.85], [-7.47, 2.84, 10.85], [-5.6, 4.26, 11.93], [-7.47, 1.42, 13.01], [-5.61, -0.01, 14.08], [-5.6, 2.85, 14.08], [-3.74, 4.26, 15.16], [-5.61, 1.43, 16.21], [0.03, 0.08, 17.41], [-0.01, 2.75, 17.41], [-5.58, 4.22, 18.05], [-5.26, 0.79, 31.59], [-3.03, 5.54, 31.26], [-3.08, 3.71, 29.65], [-4.58, 5.61, 29.33], [-2.77, 5.2, 27.71], [-4.27, 1.43, 27.39], [-4.32, 5.28, 25.78], [-5.83, 1.5, 25.45], [-4.0, 1.16, 23.79], [-3.75, 4.37, 23.54], [-5.66, 1.32, 21.87], [-3.71, 5.78, 21.62], [-3.75, 4.25, 19.75], [-5.6, 0.15, 19.76], [0.34, 5.05, 31.59], [-4.9, 4.12, 31.26], [-4.95, 2.28, 29.65], [-6.45, 4.19, 29.33], [-4.64, 3.78, 27.71], [-6.14, 5.69, 27.39], [-6.19, 3.86, 25.78], [-0.22, 5.77, 25.45], [-5.89, 5.44, 23.8], [-5.59, 2.96, 23.58], [-0.05, 5.62, 21.74], [-5.55, 4.33, 21.63], [-5.59, 2.68, 19.84], [0.02, 4.27, 19.69], [-1.53, 3.63, 31.59], [0.71, 2.69, 31.26], [0.66, 0.86, 29.65], [-0.85, 2.77, 29.33], [-6.5, 2.36, 27.71], [-0.54, 4.27, 27.39], [-0.59, 2.44, 25.78], [-2.09, 4.35, 25.45], [-0.27, 4.02, 23.75], [-0.01, 1.54, 23.59], [-1.93, 4.19, 21.77], [0.04, 2.88, 21.64], [-0.02, 1.41, 19.67], [-1.87, 2.8, 19.77], [-3.39, 2.21, 31.59], [-1.16, 1.27, 31.26], [-1.21, 5.13, 29.65], [-2.72, 1.35, 29.33], [-0.9, 0.94, 27.71], [-2.4, 2.85, 27.39], [-2.45, 1.02, 25.78], [-3.96, 2.93, 25.45], [-2.16, 2.61, 23.8], [-1.87, 5.78, 23.59], [-3.79, 2.73, 21.71], [-1.83, 1.48, 21.72], [-1.86, 5.73, 19.83], [-3.7, 1.42, 19.58]], "largest_force_eV_per_A": 0.076}, "run_times": ["structure search with the learned potential PET-MAD and D3 (88 atoms): 66 s on 16 vCPUs (AMD EPYC).", "r²SCAN+rVV10 relaxation of a slab in our DFT code, 4 runs (32 to 88 atoms): 78 to 3,625 s each on 16 vCPUs (AMD EPYC, Intel Xeon).", "r²SCAN+rVV10 single point of a slab in our DFT code, 3 runs (32 to 88 atoms): 44 to 925 s each on 16 vCPUs (AMD EPYC, Intel Xeon)."]}